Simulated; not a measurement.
{"series": "dissociative adsorption, as the crystal changes (reaction: AsH₂C(CH₃)₃(g) → AsHC(CH₃)₃* + H*; face: (001)-2×1; cover of the other sites: none; site: neighbouring atoms of two dimers in one row)", "what_changes": "the crystal", "about": "These values are gathered from the members' own records, and the series may have further members that aren't given here. A pair of members is compared in the methods that have both. The methods disagree on it if two put it in opposite orders, each by more than any stated margin, and it's otherwise too close to tell if one is within that margin. Signs are counted likewise. A percentage is null where the mean size is within the margin. Agreement between methods doesn't show that they're right.", "quantities": [{"quantity": "the barrier from the lowest earlier minimum on the surface to the saddle, in eV", "methods_and_checks": ["Plane-wave PAW DFT on slabs in the DFT code, with no zero-point terms. A learned potential proposed the structures, r²SCAN+rVV10 converged them, and any other method is a single point on those. This sort of step missed our check against measurements. Against 3 measured activation energies of hydrides' and HCl's sticking on Si(001) and Ge(001), with zero-point terms added and the lowest of our mechanisms for each, r²SCAN+rVV10 was off by 0.33 eV on average (98% of their mean size), and too low in each. On the same structures the error was 0.26 eV (77%) in HSE06-D3(BJ), 0.21 eV (62%) in rev-vdW-DF2, 0.19 eV (57%) in RPBE. An apparent activation energy of sticking is only a rough measure of the saddle's energy from the gas. RPBE has no dispersion term, so can put a state that dispersion binds, as it does a large adsorbed molecule, far too high. The methods' agreement is therefore also counted without it."], "members": [{"member": "Ge, at neighbouring atoms of two dimers in one row (bare Ge and bare Ge)", "r²SCAN+rVV10": 0.49, "HSE06-D3(BJ)": 0.62, "rev-vdW-DF2": 0.5, "RPBE": 0.45}, {"member": "Si, at neighbouring atoms of two dimers in one row (bare Si and bare Si)", "note": "Its own record lists a doubt.", "r²SCAN+rVV10": 0.41, "HSE06-D3(BJ)": 0.49, "rev-vdW-DF2": 0.37, "RPBE": 0.16}], "agreement": {"margin": 0.03, "all methods but RPBE": {"on_each_member's_sign": {"agree": 2, "disagree": 0}, "on_each_pair's_order": {"agree": 1, "disagree": 0}}, "all methods": {"on_each_member's_sign": {"agree": 2, "disagree": 0}, "on_each_pair's_order": {"agree": 1, "disagree": 0}}, "HSE06-D3(BJ) against r²SCAN+rVV10": {"on_each_member's_sign": {"agree": 2, "disagree": 0}, "on_each_pair's_order": {"agree": 1, "disagree": 0}, "mean_difference": 0.105, "mean_absolute_difference_as_percent_of_the_mean_size": 23.3, "mean_absolute_difference_in_changes_between_members_as_percent_of_their_mean_size": 62.5}, "rev-vdW-DF2 against r²SCAN+rVV10": {"on_each_member's_sign": {"agree": 2, "disagree": 0}, "on_each_pair's_order": {"agree": 1, "disagree": 0}, "mean_difference": -0.015, "mean_absolute_difference_as_percent_of_the_mean_size": 5.6, "mean_absolute_difference_in_changes_between_members_as_percent_of_their_mean_size": 62.5}, "RPBE against r²SCAN+rVV10": {"on_each_member's_sign": {"agree": 2, "disagree": 0}, "on_each_pair's_order": {"agree": 1, "disagree": 0}, "mean_difference": -0.145, "mean_absolute_difference_as_percent_of_the_mean_size": 32.2, "mean_absolute_difference_in_changes_between_members_as_percent_of_their_mean_size": 262.5}}}, {"quantity": "the largest rise on the whole way from the reactants to the products, any desorption included, in eV", "methods_and_checks": ["Plane-wave PAW DFT on slabs in the DFT code, with no zero-point terms. A learned potential proposed the structures, r²SCAN+rVV10 converged them, and any other method is a single point on those. This sort of step missed our check against measurements. Against 3 measured activation energies of hydrides' and HCl's sticking on Si(001) and Ge(001), with zero-point terms added and the lowest of our mechanisms for each, r²SCAN+rVV10 was off by 0.33 eV on average (98% of their mean size), and too low in each. On the same structures the error was 0.26 eV (77%) in HSE06-D3(BJ), 0.21 eV (62%) in rev-vdW-DF2, 0.19 eV (57%) in RPBE. An apparent activation energy of sticking is only a rough measure of the saddle's energy from the gas. RPBE has no dispersion term, so can put a state that dispersion binds, as it does a large adsorbed molecule, far too high. The methods' agreement is therefore also counted without it."], "members": [{"member": "Ge, at neighbouring atoms of two dimers in one row (bare Ge and bare Ge)", "r²SCAN+rVV10": 0.49, "HSE06-D3(BJ)": 0.62, "rev-vdW-DF2": 0.5, "RPBE": 0.45}, {"member": "Si, at neighbouring atoms of two dimers in one row (bare Si and bare Si)", "note": "Its own record lists a doubt.", "r²SCAN+rVV10": 0.41, "HSE06-D3(BJ)": 0.49, "rev-vdW-DF2": 0.37, "RPBE": 0.16}], "agreement": {"margin": 0.03, "all methods but RPBE": {"on_each_member's_sign": {"agree": 2, "disagree": 0}, "on_each_pair's_order": {"agree": 1, "disagree": 0}}, "all methods": {"on_each_member's_sign": {"agree": 2, "disagree": 0}, "on_each_pair's_order": {"agree": 1, "disagree": 0}}, "HSE06-D3(BJ) against r²SCAN+rVV10": {"on_each_member's_sign": {"agree": 2, "disagree": 0}, "on_each_pair's_order": {"agree": 1, "disagree": 0}, "mean_difference": 0.105, "mean_absolute_difference_as_percent_of_the_mean_size": 23.3, "mean_absolute_difference_in_changes_between_members_as_percent_of_their_mean_size": 62.5}, "rev-vdW-DF2 against r²SCAN+rVV10": {"on_each_member's_sign": {"agree": 2, "disagree": 0}, "on_each_pair's_order": {"agree": 1, "disagree": 0}, "mean_difference": -0.015, "mean_absolute_difference_as_percent_of_the_mean_size": 5.6, "mean_absolute_difference_in_changes_between_members_as_percent_of_their_mean_size": 62.5}, "RPBE against r²SCAN+rVV10": {"on_each_member's_sign": {"agree": 2, "disagree": 0}, "on_each_pair's_order": {"agree": 1, "disagree": 0}, "mean_difference": -0.145, "mean_absolute_difference_as_percent_of_the_mean_size": 32.2, "mean_absolute_difference_in_changes_between_members_as_percent_of_their_mean_size": 262.5}}}, {"quantity": "the saddle's energy from the gas, in eV", "methods_and_checks": ["Plane-wave PAW DFT on slabs in the DFT code, with no zero-point terms. A learned potential proposed the structures, r²SCAN+rVV10 converged them, and any other method is a single point on those. This sort of step missed our check against measurements. Against 3 measured activation energies of hydrides' and HCl's sticking on Si(001) and Ge(001), with zero-point terms added and the lowest of our mechanisms for each, r²SCAN+rVV10 was off by 0.33 eV on average (98% of their mean size), and too low in each. On the same structures the error was 0.26 eV (77%) in HSE06-D3(BJ), 0.21 eV (62%) in rev-vdW-DF2, 0.19 eV (57%) in RPBE. An apparent activation energy of sticking is only a rough measure of the saddle's energy from the gas. RPBE has no dispersion term, so can put a state that dispersion binds, as it does a large adsorbed molecule, far too high. The methods' agreement is therefore also counted without it."], "members": [{"member": "Ge, at neighbouring atoms of two dimers in one row (bare Ge and bare Ge)", "r²SCAN+rVV10": -0.8, "HSE06-D3(BJ)": -0.88, "rev-vdW-DF2": -0.53, "RPBE": 0.18}, {"member": "Si, at neighbouring atoms of two dimers in one row (bare Si and bare Si)", "note": "Its own record lists a doubt.", "r²SCAN+rVV10": -1.18, "HSE06-D3(BJ)": -1.35, "rev-vdW-DF2": -1.02, "RPBE": -0.31}], "agreement": {"margin": 0.03, "all methods but RPBE": {"on_each_member's_sign": {"agree": 2, "disagree": 0}, "on_each_pair's_order": {"agree": 1, "disagree": 0}}, "all methods": {"on_each_member's_sign": {"agree": 1, "disagree": 1}, "on_each_pair's_order": {"agree": 1, "disagree": 0}}, "HSE06-D3(BJ) against r²SCAN+rVV10": {"on_each_member's_sign": {"agree": 2, "disagree": 0}, "on_each_pair's_order": {"agree": 1, "disagree": 0}, "mean_difference": -0.125, "mean_absolute_difference_as_percent_of_the_mean_size": 12.6, "mean_absolute_difference_in_changes_between_members_as_percent_of_their_mean_size": 23.7}, "rev-vdW-DF2 against r²SCAN+rVV10": {"on_each_member's_sign": {"agree": 2, "disagree": 0}, "on_each_pair's_order": {"agree": 1, "disagree": 0}, "mean_difference": 0.215, "mean_absolute_difference_as_percent_of_the_mean_size": 21.7, "mean_absolute_difference_in_changes_between_members_as_percent_of_their_mean_size": 28.9}, "RPBE against r²SCAN+rVV10": {"on_each_member's_sign": {"agree": 1, "disagree": 1}, "on_each_pair's_order": {"agree": 1, "disagree": 0}, "mean_difference": 0.925, "mean_absolute_difference_as_percent_of_the_mean_size": 93.4, "mean_absolute_difference_in_changes_between_members_as_percent_of_their_mean_size": 28.9}}}, {"quantity": "the adsorption energy, in eV", "methods_and_checks": ["Plane-wave PAW DFT on slabs in the DFT code, with no zero-point terms. A learned potential proposed the structures, r²SCAN+rVV10 converged them, and any other method is a single point on those. This sort of step missed our check against measurements. Against 3 measured activation energies of hydrides' and HCl's sticking on Si(001) and Ge(001), with zero-point terms added and the lowest of our mechanisms for each, r²SCAN+rVV10 was off by 0.33 eV on average (98% of their mean size), and too low in each. On the same structures the error was 0.26 eV (77%) in HSE06-D3(BJ), 0.21 eV (62%) in rev-vdW-DF2, 0.19 eV (57%) in RPBE. An apparent activation energy of sticking is only a rough measure of the saddle's energy from the gas. RPBE has no dispersion term, so can put a state that dispersion binds, as it does a large adsorbed molecule, far too high. The methods' agreement is therefore also counted without it."], "members": [{"member": "Ge, at neighbouring atoms of two dimers in one row (bare Ge and bare Ge)", "r²SCAN+rVV10": -1.29, "HSE06-D3(BJ)": -1.5, "rev-vdW-DF2": -1.03, "RPBE": -0.27}, {"member": "Si, at neighbouring atoms of two dimers in one row (bare Si and bare Si)", "note": "Its own record lists a doubt.", "r²SCAN+rVV10": -1.6, "HSE06-D3(BJ)": -1.84, "rev-vdW-DF2": -1.39, "RPBE": -0.47}], "agreement": {"margin": 0.03, "all methods but RPBE": {"on_each_member's_sign": {"agree": 2, "disagree": 0}, "on_each_pair's_order": {"agree": 1, "disagree": 0}}, "all methods": {"on_each_member's_sign": {"agree": 2, "disagree": 0}, "on_each_pair's_order": {"agree": 1, "disagree": 0}}, "HSE06-D3(BJ) against r²SCAN+rVV10": {"on_each_member's_sign": {"agree": 2, "disagree": 0}, "on_each_pair's_order": {"agree": 1, "disagree": 0}, "mean_difference": -0.225, "mean_absolute_difference_as_percent_of_the_mean_size": 15.6, "mean_absolute_difference_in_changes_between_members_as_percent_of_their_mean_size": 9.7}, "rev-vdW-DF2 against r²SCAN+rVV10": {"on_each_member's_sign": {"agree": 2, "disagree": 0}, "on_each_pair's_order": {"agree": 1, "disagree": 0}, "mean_difference": 0.235, "mean_absolute_difference_as_percent_of_the_mean_size": 16.3, "mean_absolute_difference_in_changes_between_members_as_percent_of_their_mean_size": 16.1}, "RPBE against r²SCAN+rVV10": {"on_each_member's_sign": {"agree": 2, "disagree": 0}, "on_each_pair's_order": {"agree": 1, "disagree": 0}, "mean_difference": 1.08, "mean_absolute_difference_as_percent_of_the_mean_size": 74.4, "mean_absolute_difference_in_changes_between_members_as_percent_of_their_mean_size": 35.5}}}, {"quantity": "the reaction energy, in eV", "methods_and_checks": ["Plane-wave PAW DFT on slabs in the DFT code, with no zero-point terms. A learned potential proposed the structures, r²SCAN+rVV10 converged them, and any other method is a single point on those. This sort of step missed our check against measurements. Against 3 measured activation energies of hydrides' and HCl's sticking on Si(001) and Ge(001), with zero-point terms added and the lowest of our mechanisms for each, r²SCAN+rVV10 was off by 0.33 eV on average (98% of their mean size), and too low in each. On the same structures the error was 0.26 eV (77%) in HSE06-D3(BJ), 0.21 eV (62%) in rev-vdW-DF2, 0.19 eV (57%) in RPBE. An apparent activation energy of sticking is only a rough measure of the saddle's energy from the gas. RPBE has no dispersion term, so can put a state that dispersion binds, as it does a large adsorbed molecule, far too high. The methods' agreement is therefore also counted without it."], "members": [{"member": "Ge, at neighbouring atoms of two dimers in one row (bare Ge and bare Ge)", "r²SCAN+rVV10": -1.86, "HSE06-D3(BJ)": -1.96, "rev-vdW-DF2": -1.48, "RPBE": -0.57}, {"member": "Si, at neighbouring atoms of two dimers in one row (bare Si and bare Si)", "note": "Its own record lists a doubt.", "r²SCAN+rVV10": -2.65, "HSE06-D3(BJ)": -2.72, "rev-vdW-DF2": -2.23, "RPBE": -1.28}], "agreement": {"margin": 0.03, "all methods but RPBE": {"on_each_member's_sign": {"agree": 2, "disagree": 0}, "on_each_pair's_order": {"agree": 1, "disagree": 0}}, "all methods": {"on_each_member's_sign": {"agree": 2, "disagree": 0}, "on_each_pair's_order": {"agree": 1, "disagree": 0}}, "HSE06-D3(BJ) against r²SCAN+rVV10": {"on_each_member's_sign": {"agree": 2, "disagree": 0}, "on_each_pair's_order": {"agree": 1, "disagree": 0}, "mean_difference": -0.085, "mean_absolute_difference_as_percent_of_the_mean_size": 3.8, "mean_absolute_difference_in_changes_between_members_as_percent_of_their_mean_size": 3.8}, "rev-vdW-DF2 against r²SCAN+rVV10": {"on_each_member's_sign": {"agree": 2, "disagree": 0}, "on_each_pair's_order": {"agree": 1, "disagree": 0}, "mean_difference": 0.4, "mean_absolute_difference_as_percent_of_the_mean_size": 17.7, "mean_absolute_difference_in_changes_between_members_as_percent_of_their_mean_size": 5.1}, "RPBE against r²SCAN+rVV10": {"on_each_member's_sign": {"agree": 2, "disagree": 0}, "on_each_pair's_order": {"agree": 1, "disagree": 0}, "mean_difference": 1.33, "mean_absolute_difference_as_percent_of_the_mean_size": 59.0, "mean_absolute_difference_in_changes_between_members_as_percent_of_their_mean_size": 10.1}}}]}